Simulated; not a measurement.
{"formula": "AcScPuO6", "space_group": "P-31c", "property": "magnetic ordering temperature, exchange couplings and magnons", "method": {"name": "r²SCAN+U (U = 1 eV on Pu) fit to collinear orders' energies, with a classical Monte Carlo", "program": "The DFT code and UppASD 6.0.2", "known_error": "Our tests had too few crystals with such spins to give its error."}, "notes": ["These values belong to the calculated collinear order, which may well not be the real one, and another order would have others.", "The couplings are from the energies of collinear orders, with the relaxed crystal held. 10 runs were made, in cells of up to 36 atoms. The k-meshes have 16 to 48 points.", "The Curie–Weiss temperature is much rougher than an ordering temperature, and can have the wrong sign where couplings compete.", "With the same couplings, quantum spins S would have mean-field and Curie–Weiss temperatures (S + 1)/S times as large as these classical ones.", "With a U the couplings and magnons may still be too strong. Classical spins order too low, which can hide that in the temperature.", "The remaining notes are on the crystal's structure and ground state.", "With spin–orbit coupling a gap in r²SCAN+U is usually too narrow, so it needn't be nearer the real one than the gap without.", "r²SCAN+U can choose the wrong magnetic order, or give one to a crystal that really has none."], "caution": "Some of these results are doubtful; see the notes after them.", "values": {"curie_temperature_K": null}, "structure": {"cell": {"a": 5.551, "c": 10.563}, "sites": [["Sc", "2c", "1/3", "2/3", 0.25], ["Ac", "2b", 0, 0, 0], ["Pu", "2d", "2/3", "1/3", 0.25], ["O", "12i", 0.0067, 0.3722, 0.6438]], "relaxed_in": "r²SCAN+U (U = 1 eV on Pu)", "starting_structure": "a calculated one from the Alexandria database"}, "ground_state": {"method": "r²SCAN+U", "program": "dft", "energy_above_hull_meV_per_atom": 65, "magnetic_order": "ferromagnetic", "kind_of_order_is_decided_in_this_method": false}, "notes_on_the_results": {"notes": ["Because of the f moments of Pu, none of the figures below is given as a value.", "They are fitted to E = −Σ J e·e over pairs of unit vectors, so a positive J favours parallel spins. There are 3 couplings, out to 8.3 Å, which take in those of longer bonds. The fit misses the energies by 0.00 meV per spin, where those energies span 4.0 meV per spin. The spins are Pu 2.0 μB, by the orders' net moments. Spin–orbit coupling is left out, and the functional describes the f moments of Pu badly, so what follows may be far from the truth.", "The chief couplings in meV, each with the first atom's number of such neighbours: Pu–Pu +0.92 (6 at 5.55 Å), +0.06 (6 at 6.18 Å), +0.04 (6 at 8.31 Å).", "All of one atom's couplings add up to: Pu +6.11 meV.", "In the model this order is stable against every small turn, so no spiral, canting or other order lies lower.", "In a classical Monte Carlo (UppASD) it orders at 17 K, against 24 K in mean field. The Curie–Weiss temperature is +24 K for these classical spins.", "Magnons, by UppASD's linear spin-wave theory without anisotropy: their band is 8.9 meV wide, and the stiffness D of ħω = Dq² is 26 meV Å², the geometric mean of three principal values that run from 8.5 to 46. That is an exchange stiffness A of 0.15 pJ/m.", "The remaining notes are on the crystal's structure and ground state.", "The ground state's moments on plutonium are the spins alone, without the orbital moments that spin–orbit coupling brings. The real moments on plutonium, and their order, may be quite different, or they may vanish.", "The magnetic order is undecided, since the lowest states are too close to rank with confidence.", "The gap depends on the order: in r²SCAN+U and on the same k-points, another state, with opposed spins and no net moment, has a gap that is 0.07 eV wider."]}, "run_times": {"this_property": ["r²SCAN+U single point, 2 runs (18 atoms, 48 k-points, spin-polarised): 26 to 35 s each on 4 vCPUs (AMD EPYC).", "r²SCAN+U single point, 8 runs (36 atoms, spin-polarised): from 19 s to 66 s (both of those: 16 k-points) on 16 vCPUs, summing to 5.0 min.", "UppASD, classical Heisenberg Monte Carlo temperature scan with the model's ground state and spin waves (2 spins and 18 couplings per cell, supercells of some thousands of spins): 20 s on 16 vCPUs (AMD EPYC).", "Together these used 89 vCPU-minutes."]}}